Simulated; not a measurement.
{"fragment": "SiCl3", "formula": "SiCl3", "covered_by": "Si*, 15 in the cell, or 13.0 a nm²", "face": "NiSi₂(111)", "about": "Part of a network of reactions for the thermal atomic layer deposition of NiSi2 on itself. The slab was cut from the crystal at rev-vdW-DF2's lattice (a = 5.437 Å), and is 10.9 Å thick, with its lowest 50% of atoms held and Si outermost. In rev-vdW-DF2 it had the lowest surface energy of 18 endings of 9 low-index faces that aren't polar, each in its smallest cell, at chemical potentials midway between those of the film's equilibria with its two neighbouring solids. In rev-vdW-DF2's tests of this slab with Cl, CO and an adatom, a finer k-mesh than the energies' moved an energy of adsorption by up to 0.02 eV (2.5%), a wider cell (where the site was the same) by 0.009 eV (1.1%), and more held layers by 0.01 eV (1.2%), where the percentages are of those energies' mean size.", "method": "Plane-wave PAW DFT in our DFT code. rev-vdW-DF2 made the structures and vibrations, from starts that learned potentials proposed, and r²SCAN+rVV10, optB88-vdW and RPBE are single points on those structures. optB88-vdW is close kin to rev-vdW-DF2, so their agreement shows little. RPBE has no dispersion, so it binds large fragments too weakly, to the slab and to each other. A star marks what is adsorbed. Energies are electronic, with no zero-point energy unless they say so. PET-MAD ran with D3 dispersion. The slab is Ni36Si72, with its lowest 54 atoms held, in a cell of 1.15 nm² by 30 Å, with a dipole correction. Its k-mesh is 2×2 shifted for structures and 3×3 shifted for energies, which are extrapolated from a Gaussian smearing of 0.2 eV. Each energy had a search for lower electronic states. rev-vdW-DF2's also tested for a magnet, and the other methods have spin only where it found one. In a bond or a structure the slab's atoms are marked (s) and the layer's (l), and z is from the slab's highest atom under the layer alone. Atoms count as bonded within 1.22 times the sum of their covalent radii plus 0.1 Å, and hollows of different stacking aren't told apart. Wavenumbers are with the slab held still, so by the reduced mass the stretch of a bond to one of its atoms is too low, by up to about half where that atom is much the lighter. The layer is held still too, so the stretch of a heavy atom's bond to one of its light atoms can be several times too low. The layer serves as the surface. Its atoms stay near their places in the lowest arrangement found in which all touch the slab, and none of the slab's moves by over about 1.8 Å. Each energy is taken against that layer alone. Whatever the equation names is added to the whole layer. Whether such a layer would form, or last at a process's temperature, isn't tested here.", "the_layer_alone_in_rev-vdW-DF2": {"copies_by_their_bonds": {"Si to 1 Si": 7, "Si to 1 Ni and 3 Si": 5, "Si to 1 Ni and 2 Si": 3}, "contacts_of_bonding_length_between_copies": {"Si–Si": 20}}, "known_errors": ["Against 9 binding energies of H, O and small molecules on Ru, Rh and Ir, derived from measurements, the mean absolute error was 0.33 eV (29% of the mean size) in rev-vdW-DF2, 0.49 (43%) in r²SCAN+rVV10, 0.33 (29%) in optB88-vdW and 0.29 (25%) in RPBE. In rev-vdW-DF2, all of them were too strong. RPBE's error is mostly that of NH₃ and two alkanes, which it binds too weakly or not at all. In rev-vdW-DF2, 7 differences between them of over 0.2 eV (0.61 on average) were 25% off, and 100% had the right sign. So rev-vdW-DF2 missed our pass mark (0.2 eV and 25%, with differences under 50% off and 85% right in sign). Trends between faces are barely tested. No measured case had a halogen, a precursor or a large ligand, or was on Mo or a compound.", "That check is of clean faces. Among spectators only two values were checked, water's binding among O on Ru and CO's barrier to burning among O on Rh (with 0.44 of a layer, against the measured 0.5), and the mean absolute error was 0.18 eV (20% of the mean size) in rev-vdW-DF2, 0.33 (37%) in r²SCAN+rVV10, 0.18 (21%) in optB88-vdW and 0.27 (30%) in RPBE. These are too few for a pass.", "A lower arrangement may exist. A fragment that is no step's reactant has seldom had such a start.", "Of 161 random states and tops on covered faces, a search twice as long from another seed found one lower by over 0.1 eV for 29 (18%), by 1.12 eV at most, and only a higher one for 25. It found one for 1 of the 2 that had none.", "In 14 random cases with no spin in the narrower cells, VASP's r²SCAN+rVV10 gave the saddles' heights over their two ends within 0.008 eV of this program's on average (1.0% of their mean size), and 0.04 eV at worst."], "search": "The learned potential PET-MAD relaxed 112 starts, and then 64 changes to the lowest. Another learned potential relaxed the lowest again, with more starts. DFT relaxed 5 of the proposed structures.", "reaction": "3 HCl(g) + SiH4(g) → SiCl3* + 3.5 H2(g)", "its_energy_eV": {"covered": {"rev-vdW-DF2": -3.34, "r²SCAN+rVV10": -3.54, "optB88-vdW": -3.64, "RPBE": -2.56, "range": "1.08 eV, 33% of their mean size (0.30 eV without RPBE)", "signs": "agree"}, "clean": {"rev-vdW-DF2": -3.32, "r²SCAN+rVV10": -3.5, "optB88-vdW": -3.48, "RPBE": -2.31}}, "rise_from_the_clean_face_eV": {"rev-vdW-DF2": -0.02, "r²SCAN+rVV10": -0.04, "optB88-vdW": -0.16, "RPBE": -0.25, "range": "0.23 eV, 196% of their mean size (0.14 eV without RPBE)", "signs": "too near zero to tell"}, "in_rev-vdW-DF2": {"bonded": "Si to 1 Si", "bonded_on_the_clean_face": "Si to 1 Si", "bonds_to_the_slab_Å": {"Si2–Si(l)": [2.33]}, "own_bonds_Å": {"Cl1–Si2": 2.06, "Si2–Cl3": 2.06, "Si2–Cl4": 2.06}, "bader_charge_e": -0.28, "bader_charges_e": {"Cl1": -0.73, "Si2": 1.91, "Cl3": -0.73, "Cl4": -0.73}, "work_function_eV": {"the_layer_alone": 4.69, "with_it": 4.91}, "wavenumbers_cm-1": "10 13 14 93 94 103 173 173 288 495 547 549", "structure_Å": "Cl1 0.00 0.00 5.60; Si2 -0.03 1.97 4.99; Cl3 1.66 2.90 5.72; Cl4 -1.69 2.89 5.79; Si(l) -0.06 2.07 2.66"}, "doubts": ["Some of these results are doubtful; see the notes after them."], "notes_on_the_results": {"doubts": ["SiCl3* moves an atom of the slab or the layer by 1.28 Å, so it doesn't simply lie on the face as that was cut."]}, "run_times": ["a search for a fragment's layers with the learned potential PET-MAD (129 atoms): 3,088 s on 16 vCPUs (AMD EPYC).", "anneals by molecular dynamics, and relaxations with a learned potential, and not DFT (123 atoms): 116 s on one shared H100.", "relaxations with a learned potential, and not DFT, 2 runs (123 to 127 atoms): 1 to 33 s each on one shared H100.", "rev-vdW-DF2 relaxation of a slab in our DFT code, 10 runs (123 to 127 atoms): 83 to 380 s each on 16 vCPUs (AMD EPYC, Intel Xeon).", "rev-vdW-DF2 single point on a slab in our DFT code, with a search for lower electronic states, 4 runs (123 to 127 atoms): 48 to 545 s each on 16 vCPUs (AMD EPYC).", "a search for a fragment's poses with the learned potential PET-MAD (127 atoms): 1,680 s on 16 vCPUs (Intel Xeon).", "r²SCAN+rVV10 single point on a slab in our DFT code, with a search for lower electronic states, 2 runs (123 to 127 atoms): 547 to 653 s each on 16 vCPUs (Intel Xeon).", "optB88-vdW single point on a slab in our DFT code, with a search for lower electronic states, 2 runs (123 to 127 atoms): 135 to 178 s each on 16 vCPUs (Intel Xeon).", "RPBE single point on a slab in our DFT code, with a search for lower electronic states, 2 runs (123 to 127 atoms): 62 to 63 s each on 16 vCPUs (AMD EPYC, Intel Xeon).", "rev-vdW-DF2 force constants of an adsorbate by finite differences in our DFT code (127 atoms): 496 s on 16 vCPUs (AMD EPYC)."]}